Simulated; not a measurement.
{"material": "amorphous Sr₀.₇Hf₀.₃O₁.₃ on monolayer MoS₂", "family": "amorphous insulators on monolayer channels", "design": {"channel": "MoS2", "host": "Sr", "guest": "Hf", "share": 0.3, "nitrogen": 0}, "what": "one periodic stack of amorphous Sr₀.₇Hf₀.₃O₁.₃ and monolayer MoS₂, with two interfaces", "formula": "Hf14Mo12Sr33H8O65S24", "method": "A stack is periodic, with one perfect trigonal prismatic sheet of 12 formula units between the two faces of a film of the insulator. The film was melted and quenched alone by the learned potential PET-MAD, with every mass set to 25 u, and four hydrogens on each face, which extra anions balance (two H₂O in an oxide). Restraints kept it within 21 Å, the anions apart, and each hydrogen on an anion near its face. That potential, with D3's dispersion, laid the sheet on the film and set the stack's height. Then r²SCAN+rVV10 relaxed its atoms for up to about eight steps at Γ, and r²SCAN at one other k-point lined up the sheet and the film's middle by the potentials at their atoms. The insulator's edges are medians over 6 cells of the glass alone, which PET-MAD quenched and r²SCAN relaxed. They are from PBE0 with 1/ε∞ of exact exchange, in one snapshot of PET-MAD's zero-point and 300 K vibrations. The sheet is cut from the 2H crystal, as r²SCAN+rVV10 relaxes that. Its edges are the free sheet's in HSE06, each moved as spin–orbit coupling moves r²SCAN's. The code is our DFT code, but for the crystal, the spin–orbit shifts and the glass's ε∞, which are VASP's.", "check_against_measurements": {"summary": "This method failed its check, against 20 barriers for holes by photoemission on MoS₂ and WS₂ of one or more layers. A change of insulator was 1.31 eV off (root mean square), where 0.5 was allowed and predicting no change gives 1.28. The values were 1.0 eV off, and the worst, one each of TiO₂ and ZnO, 2.5 eV. Three changes of channel on silica were 0.95 eV off, against 0.57. Six conduction edges by internal photoemission were from 0.4 eV too low to 1.4 eV too high. These figures are from before hydrogen was tethered to the anions in the melt. The channel's gap, which the barrier for electrons subtracts, is unchecked, as are the density, the permittivity and the bonds.", "properties": {}}, "caveats": ["The barriers rest on the dipoles of the film's faces, which the potential and the assumed amount of hydrogen set, and the standard errors leave that out. The potential feels no long-range field, and nothing keeps a film unpolarised. So a stack's barriers are for the film's middle, between faces whose own can differ by 2 eV. An insulator that is grown on a sheet may meet it quite differently, and its screening of the sheet's gap isn't included.", "A stack has a gap if r²SCAN gives it over 0.3 eV at its one k-point. The others are averaged in, and the mean is unsound if they are the majority.", "By our own rule, a cell is partly crystallised if its cations' strongest Bragg peak is over half a perfect crystal's. Glassy ones have 0.15 to 0.4 of it, and some lie between.", "The hybrid's gaps of these glasses can miss those of real films by about 2 eV either way. Silica's is 9.9 eV against a measured 8.9 (Afanas'ev and Stesmans, 2000).", "The quick quench leaves defects in some films, such as molecules of water, or silicon with under four anions."], "this_stack": {"electron_barrier_ev": 3.155, "hole_barrier_ev": 0.078, "r2scan_gap_at_one_k_point_ev": 0.84}, "mean_of_all_stacks": {"electron_barrier_ev": null, "hole_barrier_ev": null, "percent_with_a_gap": 25.0}, "partly_crystallised": false, "strongest_bragg_peak_of_the_cations": 0.278, "closest_pair_across_without_hydrogen": {"atoms": "S–O", "angstrom": 2.8}, "hydrogens_on_no_anion": 0, "quench_ps": 15.3, "structure_from_learned_potential": {"lattice_angstrom": [[11.0, 0.0, 0.0], [-5.5, 9.526, 0.0], [0.0, 0.0, 26.16]], "sites_fractional": [["Mo", 0.1288, 0.6504, 0.0537], ["S", 0.7969, 0.3195, 0.9936], ["S", 0.7968, 0.3169, 0.1125], ["Mo", 0.2956, 0.9847, 0.0532], ["S", 0.9628, 0.6511, 0.9948], ["S", 0.9632, 0.6525, 0.1133], ["Mo", 0.1293, 0.1509, 0.0537], ["S", 0.7946, 0.8149, 0.9946], ["S", 0.7985, 0.821, 0.1133], ["Mo", 0.2935, 0.482, 0.0554], ["S", 0.9641, 0.1516, 0.9936], ["S", 0.9624, 0.151, 0.1124], ["Mo", 0.4631, 0.8188, 0.0537], ["S", 0.1303, 0.4843, 0.9944], ["S", 0.1254, 0.4824, 0.1133], ["Mo", 0.461, 0.3166, 0.0552], ["S", 0.1287, 0.9847, 0.9939], ["S", 0.1296, 0.9846, 0.1126], ["Mo", 0.6293, 0.651, 0.0558], ["S", 0.2965, 0.3185, 0.9953], ["S", 0.2936, 0.3152, 0.1146], ["Mo", 0.7977, 0.9848, 0.0527], ["S", 0.4603, 0.6476, 0.997], ["S", 0.4616, 0.6525, 0.1141], ["Mo", 0.6301, 0.1517, 0.0526], ["S", 0.2954, 0.817, 0.9942], ["S", 0.296, 0.8196, 0.1125], ["Mo", 0.7957, 0.4842, 0.0543], ["S", 0.4618, 0.1527, 0.9943], ["S", 0.4628, 0.1492, 0.113], ["Mo", 0.963, 0.8181, 0.0535], ["S", 0.626, 0.4837, 0.9968], ["S", 0.6291, 0.4833, 0.1147], ["Mo", 0.9626, 0.3171, 0.0529], ["S", 0.6301, 0.9839, 0.9934], ["S", 0.633, 0.9873, 0.1115], ["O", 0.9531, 0.748, 0.8413], ["Hf", 0.7937, 0.2917, 0.7736], ["Sr", 0.5831, 0.4468, 0.2579], ["O", 0.0417, 0.7261, 0.4618], ["O", 0.2982, 0.7588, 0.5769], ["O", 0.6505, 0.443, 0.6364], ["O", 0.4899, 0.4251, 0.8623], ["Sr", 0.9059, 0.1743, 0.5363], ["Sr", 0.589, 0.2672, 0.8781], ["O", 0.5764, 0.7869, 0.7765], ["O", 0.7412, 0.1912, 0.3696], ["O", 0.1644, 0.3449, 0.3641], ["O", 0.7549, 0.0932, 0.7801], ["O", 0.4592, 0.6361, 0.565], ["O", 0.6354, 0.6771, 0.2202], ["O", 0.2356, 0.002, 0.6944], ["O", 0.4685, 0.9693, 0.4385], ["Sr", 0.043, 0.85, 0.7579], ["Sr", 0.1997, 0.9083, 0.8764], ["Sr", 0.8937, 0.7798, 0.5073], ["O", 0.1691, 0.5526, 0.6716], ["Sr", 0.6516, 0.099, 0.2831], ["O", 0.055, 0.1243, 0.6205], ["O", 0.8728, 0.9567, 0.8476], ["O", 0.8555, 0.8459, 0.3274], ["O", 0.6869, 0.9802, 0.5068], ["Hf", 0.2415, 0.0186, 0.3079], ["Sr", 0.0213, 0.1463, 0.7892], ["Sr", 0.9677, 0.3039, 0.6528], ["Sr", 0.0588, 0.5643, 0.2722], ["O", 0.3156, 0.1175, 0.5005], ["Hf", 0.1299, 0.5451, 0.7451], ["O", 0.7222, 0.2781, 0.4741], ["Sr", 0.5321, 0.7378, 0.4729], ["O", 0.4459, 0.9721, 0.8572], ["Sr", 0.4036, 0.3143, 0.7825], ["O", 0.987, 0.5057, 0.3702], ["Sr", 0.8881, 0.8726, 0.6402], ["Hf", 0.9523, 0.3145, 0.3628], ["O", 0.3002, 0.3258, 0.7036], ["Sr", 0.4914, 0.4395, 0.5689], ["O", 0.1312, 0.6449, 0.8766], ["Sr", 0.9998, 0.4969, 0.4665], ["O", 0.2491, 0.5811, 0.4855], ["Hf", 0.388, 0.4414, 0.3548], ["O", 0.5651, 0.8143, 0.3055], ["O", 0.2304, 0.3459, 0.5501], ["Hf", 0.6677, 0.7539, 0.3603], ["Sr", 0.5645, 0.1807, 0.6545], ["Sr", 0.4501, 0.5899, 0.7061], ["Sr", 0.407, 0.9948, 0.7659], ["O", 0.351, 0.1952, 0.6076], ["Sr", 0.6705, 0.4759, 0.4329], ["Hf", 0.4831, 0.7005, 0.2437], ["O", 0.9919, 0.3294, 0.7474], ["O", 0.1602, 0.0009, 0.3772], ["O", 0.9555, 0.2925, 0.288], ["O", 0.9441, 0.2313, 0.4376], ["O", 0.2085, 0.7518, 0.7614], ["Sr", 0.561, 0.8888, 0.5969], ["O", 0.6096, 0.5435, 0.3439], ["O", 0.422, 0.3741, 0.4236], ["Hf", 0.6806, 0.0878, 0.4412], ["O", 0.6542, 0.805, 0.6634], ["Sr", 0.9861, 0.7396, 0.373], ["O", 0.4311, 0.0437, 0.3243], ["Sr", 0.1591, 0.2682, 0.2654], ["O", 0.7393, 0.1684, 0.6037], ["Hf", 0.9432, 0.5637, 0.8512], ["O", 0.9248, 0.5272, 0.7735], ["O", 0.447, 0.6369, 0.3879], ["O", 0.7822, 0.3461, 0.6979], ["O", 0.0207, 0.4429, 0.5611], ["O", 0.0253, 0.0584, 0.4987], ["O", 0.8273, 0.3352, 0.8492], ["O", 0.27, 0.6284, 0.2182], ["O", 0.6453, 0.2774, 0.2285], ["O", 0.6929, 0.9264, 0.4019], ["O", 0.3802, 0.5086, 0.279], ["O", 0.5486, 0.9779, 0.6945], ["Hf", 0.2212, 0.1575, 0.6636], ["O", 0.5696, 0.7478, 0.8876], ["Sr", 0.7702, 0.3867, 0.561], ["Sr", 0.6826, 0.9971, 0.8662], ["O", 0.8619, 0.5866, 0.2439], ["Sr", 0.9536, 0.0159, 0.4065], ["O", 0.708, 0.5431, 0.5204], ["O", 0.2148, 0.0701, 0.8068], ["O", 0.7652, 0.7326, 0.4264], ["O", 0.3509, 0.2565, 0.3172], ["O", 0.9013, 0.9773, 0.7221], ["O", 0.522, 0.8992, 0.217], ["Sr", 0.2631, 0.8693, 0.5022], ["O", 0.6316, 0.5405, 0.7452], ["Sr", 0.3991, 0.1453, 0.4116], ["Hf", 0.2464, 0.5544, 0.5589], ["Hf", 0.7606, 0.5178, 0.6991], ["O", 0.0958, 0.9077, 0.5738], ["O", 0.1236, 0.036, 0.2532], ["Sr", 0.8918, 0.8228, 0.2392], ["Sr", 0.3825, 0.8204, 0.3594], ["O", 0.9273, 0.6973, 0.6791], ["O", 0.2789, 0.526, 0.7772], ["Hf", 0.1792, 0.1077, 0.5491], ["Sr", 0.2046, 0.3345, 0.4583], ["Sr", 0.1678, 0.7789, 0.645], ["O", 0.769, 0.5145, 0.8963], ["Sr", 0.6925, 0.6755, 0.8282], ["O", 0.5886, 0.2473, 0.7811], ["O", 0.1647, 0.8027, 0.3079], ["Hf", 0.688, 0.9294, 0.7264], ["Sr", 0.3585, 0.7053, 0.8414], ["H", 0.467, 0.9094, 0.1908], ["H", 0.8236, 0.5088, 0.2201], ["H", 0.6282, 0.2415, 0.1943], ["H", 0.2676, 0.6872, 0.1915], ["H", 0.774, 0.5819, 0.9205], ["H", 0.9224, 0.9115, 0.8606], ["H", 0.4566, 0.4503, 0.892], ["H", 0.5696, 0.7271, 0.9232]]}, "structure_after_r2scan": {"lattice_angstrom": [[11.0, 0.0, 0.0], [-5.5, 9.526, 0.0], [0.0, 0.0, 26.16]], "sites_fractional": [["Mo", 0.125, 0.6776, 0.0566], ["S", 0.7929, 0.3464, 0.9963], ["S", 0.7921, 0.3444, 0.1158], ["Mo", 0.291, 0.0111, 0.0558], ["S", 0.959, 0.678, 0.9969], ["S", 0.9588, 0.6787, 0.1163], ["Mo", 0.1253, 0.1779, 0.0563], ["S", 0.7903, 0.8427, 0.997], ["S", 0.7934, 0.8468, 0.1167], ["Mo", 0.29, 0.511, 0.0581], ["S", 0.9592, 0.1785, 0.9962], ["S", 0.9585, 0.1781, 0.1159], ["Mo", 0.4593, 0.8465, 0.0566], ["S", 0.1261, 0.5116, 0.9969], ["S", 0.1216, 0.51, 0.1168], ["Mo", 0.4581, 0.3457, 0.0571], ["S", 0.1245, 0.0111, 0.9959], ["S", 0.1254, 0.0113, 0.1159], ["Mo", 0.625, 0.6785, 0.0582], ["S", 0.2921, 0.3469, 0.9975], ["S", 0.2903, 0.3433, 0.1174], ["Mo", 0.7925, 0.0119, 0.0558], ["S", 0.456, 0.6765, 0.9992], ["S", 0.4585, 0.6801, 0.1174], ["Mo", 0.6263, 0.1791, 0.0554], ["S", 0.2914, 0.8437, 0.9965], ["S", 0.2919, 0.8459, 0.116], ["Mo", 0.7915, 0.5115, 0.0567], ["S", 0.458, 0.1799, 0.9964], ["S", 0.4582, 0.177, 0.1155], ["Mo", 0.9588, 0.8451, 0.0562], ["S", 0.6238, 0.513, 0.9981], ["S", 0.6254, 0.5111, 0.1174], ["Mo", 0.9583, 0.3448, 0.056], ["S", 0.6257, 0.0113, 0.9957], ["S", 0.6278, 0.0145, 0.1151], ["O", 0.9502, 0.7338, 0.8426], ["Hf", 0.802, 0.2849, 0.7728], ["Sr", 0.5819, 0.4441, 0.2555], ["O", 0.0492, 0.723, 0.4606], ["O", 0.3023, 0.7491, 0.5717], ["O", 0.6536, 0.4362, 0.6358], ["O", 0.4988, 0.4137, 0.8629], ["Sr", 0.8907, 0.1676, 0.5317], ["Sr", 0.5921, 0.2499, 0.8752], ["O", 0.5793, 0.7845, 0.7798], ["O", 0.7364, 0.1961, 0.3703], ["O", 0.1708, 0.3545, 0.3601], ["O", 0.762, 0.0857, 0.7786], ["O", 0.4616, 0.621, 0.5657], ["O", 0.6423, 0.6803, 0.2164], ["O", 0.2416, 0.9832, 0.6938], ["O", 0.4632, 0.9766, 0.4341], ["Sr", 0.047, 0.8329, 0.7574], ["Sr", 0.2025, 0.8991, 0.8744], ["Sr", 0.8959, 0.7678, 0.5082], ["O", 0.1836, 0.553, 0.6742], ["Sr", 0.6556, 0.097, 0.2834], ["O", 0.0647, 0.1145, 0.6243], ["O", 0.8814, 0.95, 0.8528], ["O", 0.8576, 0.8437, 0.3264], ["O", 0.6701, 0.9656, 0.5043], ["Hf", 0.2329, 0.0118, 0.302], ["Sr", 0.0226, 0.1317, 0.7891], ["Sr", 0.98, 0.2972, 0.6514], ["Sr", 0.0508, 0.5553, 0.2715], ["O", 0.2928, 0.1194, 0.4925], ["Hf", 0.1375, 0.5361, 0.7469], ["O", 0.7432, 0.2681, 0.4787], ["Sr", 0.5377, 0.7198, 0.4727], ["O", 0.4517, 0.9708, 0.8603], ["Sr", 0.4085, 0.3061, 0.782], ["O", 0.9865, 0.5025, 0.3685], ["Sr", 0.8914, 0.8639, 0.6415], ["Hf", 0.9502, 0.3096, 0.3621], ["O", 0.3175, 0.3138, 0.7006], ["Sr", 0.4912, 0.422, 0.5671], ["O", 0.131, 0.6349, 0.8822], ["Sr", 0.011, 0.4949, 0.4657], ["O", 0.2556, 0.5621, 0.4828], ["Hf", 0.3905, 0.4426, 0.3523], ["O", 0.5703, 0.8148, 0.3028], ["O", 0.2237, 0.3294, 0.5494], ["Hf", 0.67, 0.7508, 0.3585], ["Sr", 0.5734, 0.1718, 0.6545], ["Sr", 0.45, 0.5763, 0.7026], ["Sr", 0.4105, 0.9826, 0.7653], ["O", 0.3545, 0.1766, 0.6035], ["Sr", 0.6761, 0.4684, 0.4299], ["Hf", 0.4892, 0.703, 0.2413], ["O", 1.0, 0.3212, 0.747], ["O", 0.1561, 0.9954, 0.3723], ["O", 0.9458, 0.2809, 0.2874], ["O", 0.9521, 0.2225, 0.4328], ["O", 0.2149, 0.7384, 0.7724], ["Sr", 0.5611, 0.8765, 0.596], ["O", 0.6137, 0.5433, 0.3402], ["O", 0.4287, 0.377, 0.4199], ["Hf", 0.6721, 0.0786, 0.4398], ["O", 0.6557, 0.794, 0.6637], ["Sr", 0.9855, 0.7369, 0.3726], ["O", 0.4167, 0.0223, 0.3155], ["Sr", 0.1584, 0.2684, 0.2659], ["O", 0.7473, 0.1625, 0.6037], ["Hf", 0.9467, 0.5522, 0.8527], ["O", 0.9328, 0.5184, 0.7746], ["O", 0.4519, 0.637, 0.3848], ["O", 0.7895, 0.3394, 0.6973], ["O", 0.0298, 0.4439, 0.5622], ["O", 0.0009, 0.0359, 0.5037], ["O", 0.8335, 0.3248, 0.8494], ["O", 0.273, 0.6418, 0.2218], ["O", 0.644, 0.2703, 0.2252], ["O", 0.6872, 0.9228, 0.3991], ["O", 0.386, 0.5094, 0.2744], ["O", 0.5524, 0.968, 0.6945], ["Hf", 0.2342, 0.1424, 0.6622], ["O", 0.5681, 0.7297, 0.8891], ["Sr", 0.7803, 0.3862, 0.5627], ["Sr", 0.6824, 0.9782, 0.8619], ["O", 0.851, 0.5592, 0.2366], ["Sr", 0.9473, 0.0026, 0.4093], ["O", 0.7072, 0.5295, 0.5174], ["O", 0.218, 0.0582, 0.8058], ["O", 0.7655, 0.7283, 0.4253], ["O", 0.3497, 0.2532, 0.3151], ["O", 0.8977, 0.9544, 0.7257], ["O", 0.5243, 0.8999, 0.2118], ["Sr", 0.2692, 0.8781, 0.5017], ["O", 0.6354, 0.5323, 0.7449], ["Sr", 0.391, 0.143, 0.4044], ["Hf", 0.2512, 0.544, 0.5564], ["Hf", 0.7628, 0.5079, 0.6983], ["O", 0.0993, 0.8991, 0.5726], ["O", 0.1248, 0.041, 0.2463], ["Sr", 0.9061, 0.808, 0.2416], ["Sr", 0.3897, 0.8168, 0.3598], ["O", 0.9311, 0.6856, 0.6784], ["O", 0.2857, 0.5129, 0.778], ["Hf", 0.1685, 0.1014, 0.5487], ["Sr", 0.2076, 0.3191, 0.4563], ["Sr", 0.1678, 0.766, 0.6394], ["O", 0.7765, 0.4968, 0.9012], ["Sr", 0.6928, 0.6651, 0.8262], ["O", 0.5951, 0.2381, 0.7806], ["O", 0.1265, 0.7971, 0.2955], ["Hf", 0.6895, 0.9175, 0.7265], ["Sr", 0.3569, 0.6925, 0.8424], ["H", 0.4474, 0.9157, 0.2051], ["H", 0.8057, 0.4666, 0.2207], ["H", 0.5995, 0.2161, 0.1951], ["H", 0.2722, 0.7151, 0.2019], ["H", 0.7702, 0.5703, 0.9185], ["H", 0.9265, 0.8949, 0.8589], ["H", 0.4669, 0.445, 0.8914], ["H", 0.5695, 0.7048, 0.9241]]}, "definitions": "The barrier for holes is the channel's valence edge less the insulator's, and that for electrons is the insulator's conduction edge less the channel's. By our own rule, the glass's valence edge passes over one filled level for every 20 anions, which in oxides usually puts it 0.2 to 0.7 eV under the highest, and with nitrogen can put it further. Its conduction edge passes over up to as many empty levels that are spread over fewer than ten atoms.", "notes_on_the_results": {"why_null": "Most of this design's stacks have no gap, so charge can cross their interfaces and pin the line-up. The mean barriers are left null, as are those of each stack with no gap."}, "run_times": ["r²SCAN and HSE06 on the channel in our DFT code, 2 runs (3 to 12 atoms): 8 to 30 s each on 16 vCPUs (AMD EPYC, Intel Xeon).", "melt, quench and vibrations of the glass with PET-MAD, 6 runs (99 atoms): 1,727 to 2,499 s each on 4 vCPUs (AMD EPYC).", "r²SCAN relaxation of the glass in our DFT code, 6 runs (99 atoms): 224 to 1,028 s each on 16 vCPUs (AMD EPYC, Intel Xeon).", "levels of the glass in our DFT code, once with HSE06 and twice with dielectric-dependent PBE0, 6 runs (99 atoms): 492 to 1,170 s each on 16 vCPUs (AMD EPYC, Intel Xeon).", "melt and quench of the film with PET-MAD, 16 runs (120 atoms): 1,386 to 1,909 s each on 4 vCPUs (AMD EPYC).", "relaxation of the sheet on the film with PET-MAD and D3, 16 runs (156 atoms): 379 to 689 s each on 4 vCPUs (AMD EPYC).", "r²SCAN+rVV10 relaxation of the stack in our DFT code, 16 runs (156 atoms): 99 to 565 s each on 16 vCPUs (AMD EPYC, Intel Xeon)."]}